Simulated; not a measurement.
{"formula": "Ni2IrZn", "space_group": "Pmm2", "property": "magnetic ground state among collinear orders", "method": {"name": "r²SCAN", "program": "dft", "known_error": "On metals of V to Ni other than oxides and halides in our tests, it told rightly whether a magnet has a net moment or is an antiferromagnet in 82 of 96, made strong magnets' net moments 14% too large on average, and gave moments to 13 of 22 that have no magnetic order. Its competing phases and elements may have used any of our builds. Put on one zero, their energies agreed within 0.13 meV per atom in nine of ten, but about one magnetic run in fifty ended in another state."}, "notes": ["The moments are spins alone, and a site's is that within a sphere whose radius is about 0.4 of its atom's shortest bond.", "A label such as Ni2 counts that element's sites, in the structure's order.", "The values with spin–orbit coupling rest on a further run, with no atom moved and the spins started along c. All the others leave it out.", "Moments that are too large can reverse the polarisation's sign, as they do in iron.", "In our tests r²SCAN made most magnetic metals' net moments too large, a few by over half. A weak moment can be several times too large, and even a large one may not be real."], "caution": "Some of these results are doubtful; see the notes after them.", "values": {"magnetic_order": "ferromagnetic", "kind_of_order_is_decided_in_this_method": false, "net_moment_μB_per_formula_unit": 0.21, "magnetisation_T": 0.052, "site_moments_μB": {"Ni2": 0.14, "Ir": 0.07}, "spin_polarisation_at_fermi_level_percent": -5, "with_spin_orbit": {"net_spin_moment_μB_per_formula_unit": 0.0}, "without_it_on_the_same_k_points": {"net_spin_moment_μB_per_formula_unit": 0.2}, "list_of_orders": [{"order": "parallel spins (0.3 μB on Ni)", "energy_meV_per_magnetic_atom": 0}, {"order": "no moments", "energy_meV_per_magnetic_atom": 1.8}]}, "structure": {"cell": {"a": 2.618, "b": 4.199, "c": 4.395}, "sites": [["Ni", "1a", 0, 0, 0], ["Ni", "1b", 0, 0.5, 0.358], ["Ir", "1c", 0.5, 0, 0.49], ["Zn", "1d", 0.5, 0.5, 0.865]], "relaxed_in": "r²SCAN", "starting_structure": "a calculated one from the Alexandria database"}, "ground_state": {"method": "r²SCAN", "program": "dft", "energy_above_hull_meV_per_atom": 34}, "notes_on_the_results": {"notes": ["By their coarse meshes of k-points, the list's energies can be several meV off.", "The polarisation is averaged over about 0.1 eV, and is negative since it favours the minority spin.", "Another structure of this formula, one from Alexandria in space group Cmmm, lies 23 meV per atom below the crystal.", "The magnetic order is undecided, since the lowest states are too close to rank with confidence. The values are for one of them. DFT often gives a metal weak moments that the real one lacks, so this one's may not be real.", "This is the lowest state found from 12 collinear starts. The list's distances and energies, per magnetic atom, are from rougher runs with fewer k-points, on the structure relaxed from parallel spins. With the two compared states relaxed and with the full k-points, the best other state lies 0.1 meV per magnetic atom higher. The atoms that count as magnetic here are half of the Ni and all of the Ir.", "Its states at the Fermi level have no value with spin–orbit coupling, since the ground state and the further runs with it and without it don't all have the same net moment, which may or may not be the coupling's doing.", "The moments vanish in a run with spin–orbit coupling, so the magnetic order that is given may exist only without it."]}}